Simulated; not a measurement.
{"formula": "As2O3", "space_group": "P2_1/c", "property": "relaxed structure and ground state", "method": {"name": "r²SCAN", "program": "ABINIT 10.8.3", "in_general": "The crystal is relaxed with density functional theory in ABINIT, a plane-wave PAW code, using r²SCAN, a meta-GGA functional, with spin. DFT starts from a learned potential's guess (PET-MAD or PET-OMat) where that lies near the starting structure, and from the starting structure too where the guess goes far. A few collinear magnetic orders are tried wherever a moment survives, and the relaxation keeps the starting symmetry unless such an order lowers it. All this is at 0 K, for perfectly ordered crystals, without zero-point energy, spin–orbit coupling, a Hubbard U or long-range dispersion forces. ABINIT's PAW files are the JTH set, which was made with PBE.", "caveats": ["With this program's PAW files, the formation energies of some oxides, nitrides and fluorides lay 0.04 to 0.07 eV per atom from another program's in tests."]}, "values": {"volume_Å3_per_atom": 16.31, "density_g_per_cm3": 4.03, "formation_energy_eV_per_atom": -1.252, "band_gap_eV": 4.31, "least_direct_gap_eV": 4.5, "magnetic_order": "none"}, "structure": {"cell": {"a": 4.584, "b": 13.166, "c": 6.822, "beta": 127.6}, "sites": [["As", "4e", 0.147, 0.1508, 0.1442], ["As", "4e", 0.2857, 0.1026, 0.746], ["O", "4e", -0.0056, 0.6046, 0.6525], ["O", "4e", 0.1411, 0.2173, 0.5718], ["O", "4e", 0.3155, 0.6431, 0.4542]], "relaxed_in": "r²SCAN", "starting_structure": "a measured one from the Crystallography Open Database", "before_relaxation": {"space_group": "P2_1/c", "cell": {"a": 4.53, "b": 12.99, "c": 6.698, "beta": 128.56}, "sites": [["As", "4e", 0.1459, 0.1496, 0.1416], ["As", "4e", 0.2846, 0.1017, 0.7423], ["O", "4e", 0.01, 0.6025, 0.6613], ["O", "4e", 0.1271, 0.219, 0.5647], ["O", "4e", 0.3156, 0.6381, 0.4608]]}}, "measured": ["Measured at an unlisted temperature: a = 4.530 Å, b = 12.990 Å, c = 6.698 Å and β = 128.56° (Pertlik, Monatshefte für Chemie - Chemical Monthly, 1978; COD 9009693). The relaxed volume is 5.8% larger. In the measured cell, the relaxed fractional coordinates put every atom within 0.08 Å of its measured place."], "notes_on_the_results": {"notes": ["Relaxed As₂O₃: space group P2_1/c, 20 atoms in the primitive cell, 16.31 Å³ per atom, 4.03 g/cm³", "Neighbours: As1 has 3 O (1 at 1.79, 1 at 1.80 and 1 at 1.81 Å) [AsO₃ trigonal pyramid]. As2 has 3 O (1 at 1.78, 1 at 1.79 and 1 at 1.80 Å) [AsO₃ trigonal pyramid]. O1 has 2 As at 1.79 and 1.81 Å (126° apart). O2 has 2 As at 1.78 and 1.80 Å (134° apart). O3 has 2 As at 1.79 and 1.80 Å (126° apart).", "The strongest bonds, judged by their lengths, form layers, and the shortest contact between those is As–O at 3.44 Å.", "Formation energy: −1.252 eV per atom, from black As (space group Cmce, not its usual form) and O₂ molecules.", "Magnetism: no moments survive from a start with parallel spins.", "Band gap (r²SCAN): 4.31 eV, indirect, from a point near k = (0.07, 0, 0.04) to a point near k = (0.34, 0, −0.61). The least direct gap is 4.50 eV, at a point near k = (0.3, 0, −0.59). Here k is in the reciprocal axes of the conventional cell."]}, "run_times": {"this_calculation": ["ABINIT, r²SCAN single point (20 atoms, 16 k-points, spin-polarised, light settings): 8.7 min on 16 vCPUs (AMD EPYC).", "The learned potential PET-OMat, finite-difference Hessian to precondition DFT's relaxation, 2 runs (20 atoms): 11 to 13 s each on 4 vCPUs (AMD EPYC).", "ABINIT, r²SCAN relaxation, 2 runs (20 atoms): 30 min (16 k-points, 6 steps) and 38 min (72 k-points, 3 steps) on 16 vCPUs (AMD EPYC).", "ABINIT, r²SCAN single point with band energies (20 atoms, 30 k-points, bands at 121 k-points): 12 min on 16 vCPUs (AMD EPYC).", "Together these used 24 vCPU-hours."]}}